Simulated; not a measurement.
{"formula": "Li8Bi2PdO10", "space_group": "C2/m", "property": "orbital make-up of the electronic states", "method": {"name": "r²SCAN, with Löwdin's projections of the states", "program": "our DFT code", "known_error": "In our tests on 61 crystals, our DFT code and VASP agreed within 0.05 eV on a centre and 1 point on a share nine times in ten, but another choice of orbitals often changes a share by 10 to 60% of itself, and typically moves a centre by 0.1 eV, or by 0.3 for an early metal's d and 0.7 for a metal's p."}, "notes": ["Our DFT code projects the states on free atoms' orbitals, made orthogonal by Löwdin's method, and our own script averages over energy, so counts and shares are approximate.", "A shell's centre is the mean energy of the middle 80% of its filled states, over all its element's atoms, and its marks are the means around their 10% and 90% points. Its count includes its share of the bonds, so a formally empty shell has one too.", "What a shell has below the lowest energy that is counted, as in the 2s bands of N, O and F, is left out, so its count can be short.", "Energies are from the valence-band top, and states are counted down to −12 eV, or −17 for Bi 6s. A shell may have gaps between its marks, so its centre is a mean and needn't be a level. Weight in a distant band can pull a mark far out, and the centre too.", "The shares of the highest filled and the lowest empty state are means over any states that are degenerate with them. Those within 0.3 eV can differ, since a flatter band nearby can outweigh that state.", "The rest of the states lies in shells that aren't named, such as most elements' outer s, or in no orbital, as between the atoms. Most metals' empty p shells aren't projected on, so their neighbours' counts and shares take in part of that weight.", "These states are calculated without spin–orbit coupling, which would split Bi 6p.", "The remaining notes are on the crystal's structure and ground state.", "In our tests on compounds of Rh, Ir, Pd, Pt or Au with oxygen or a halogen, the gap in r²SCAN was typically 30 to 50% narrower than HSE06's, which may itself be too wide."], "values": {"filled_shells": {"Bi 6s": {"electrons_per_atom": 1.0, "centre_eV": -9.07, "lower_mark_eV": -9.9, "upper_mark_eV": -5.9}, "Bi 6p": {"electrons_per_atom": 1.1, "centre_eV": -4.5, "lower_mark_eV": -5.8, "upper_mark_eV": -2.4}, "Pd 4d": {"electrons_per_atom": 8.5, "centre_eV": -1.79, "lower_mark_eV": -4.9, "upper_mark_eV": -0.1}, "O 2p": {"electrons_per_atom": 5.1, "centre_eV": -2.48, "lower_mark_eV": -5.0, "upper_mark_eV": -0.9}}, "shares_within_0.3_eV_of_the_valence_band_top_percent": {"Pd 4d": 54, "O 2p": 44, "the rest": 2}, "shares_within_0.3_eV_of_the_conduction_band_bottom_percent": {"O 2p": 57, "Bi 6s": 21, "Pd 4d": 6, "the rest": 16}, "shares_of_the_highest_filled_state_percent": {"O 2p": 50, "Pd 4d": 49, "the rest": 2}, "shares_of_the_lowest_empty_state_percent": {"O 2p": 51, "Bi 6s": 16, "Pd 4d": 11, "the rest": 22}}, "structure": {"cell": {"a": 9.665, "b": 4.212, "c": 11.031, "beta": 105.58}, "sites": [["Li", "4i", 0.0831, 0, 0.613], ["Li", "4i", 0.2484, 0, 0.907], ["Li", "4i", 0.3798, 0, 0.5391], ["Li", "4i", 0.4513, 0, 0.1972], ["Bi", "4i", 0.1834, 0, 0.2804], ["Pd", "2a", 0, 0, 0], ["O", "4i", 0.0362, 0, 0.8299], ["O", "4i", 0.1293, 0, 0.4463], ["O", "4i", 0.2121, 0, 0.0917], ["O", "4i", 0.326, 0, 0.7389], ["O", "4i", 0.4002, 0, 0.3592]], "relaxed_in": "r²SCAN", "starting_structure": "a measured one from the Crystallography Open Database"}, "ground_state": {"method": "r²SCAN", "program": "our DFT code", "energy_above_hull_meV_per_atom": 0, "magnetic_order": "none"}, "run_times": {"this_property": ["Our DFT code, r²SCAN single point with density of states (21 atoms, 7×7×7 k-mesh, 15×15×15 k-mesh for the density of states): 71 s on 16 vCPUs (AMD EPYC)."]}}